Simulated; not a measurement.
{"formula": "Hg3Se2Br2", "space_group": "C2/m", "property": "relaxed structure and ground state", "method": {"name": "vdW-DF-cx", "program": "VASP 6.6.1", "in_general": "The crystal is relaxed with density functional theory in VASP, a plane-wave PAW code, using vdW-DF-cx, a nonlocal van der Waals functional, with spin. DFT starts from a learned potential's guess (PET-MAD or PET-OMat) where that lies near the starting structure, and from the starting structure too where the guess goes far. A few collinear magnetic orders are tried wherever a moment survives, and the relaxation keeps the starting symmetry unless such an order lowers it. All this is at 0 K, for perfectly ordered crystals, without zero-point energy, spin–orbit coupling or a Hubbard U. VASP gives the energies, forces and stresses, and our own optimiser moves the atoms and the cell, with the stress corrected for the finite cutoff."}, "structure": {"cell": {"a": 17.409, "b": 9.247, "c": 9.978, "beta": 90.64}, "sites": [["Hg", "4e", 0.25, 0.25, 0], ["Hg", "4g", 0, 0.2424, 0], ["Hg", "4i", 0.2262, 0, 0.2844], ["Hg", "4i", 0.472, 0, 0.7222], ["Hg", "8j", 0.1226, 0.2206, 0.7048], ["Se", "8j", 0.0222, 0.2285, 0.2522], ["Se", "8j", 0.2322, 0.272, 0.2528], ["Br", "4i", 0.1149, 0, 0.5024], ["Br", "4i", 0.1276, 0, 0.9767], ["Br", "4i", 0.3766, 0, 0.469], ["Br", "4i", 0.3772, 0, 0.03]], "relaxed_in": "vdW-DF-cx", "starting_structure": "a measured one from the Crystallography Open Database", "before_relaxation": {"space_group": "C2/m", "cell": {"a": 17.529, "b": 9.408, "c": 9.775, "beta": 90.49}, "sites": [["Hg", "4e", 0.25, 0.25, 0], ["Hg", "4g", 0, 0.2354, 0], ["Hg", "4i", 0.227, 0, 0.2855], ["Hg", "4i", 0.4751, 0, 0.7295], ["Hg", "8j", 0.124, 0.2236, 0.7012], ["Se", "8j", 0.0182, 0.2355, 0.2549], ["Se", "8j", 0.2347, 0.264, 0.254], ["Br", "4i", 0.1176, 0, 0.51], ["Br", "4i", 0.1259, 0, 0.9776], ["Br", "4i", 0.3757, 0, 0.4783], ["Br", "4i", 0.3769, 0, 0.025]]}}, "values": {"volume_Å3_per_atom": 28.68, "density_g_per_cm3": 7.61, "formation_energy_eV_per_atom": -0.327, "band_gap_eV": 1.23, "least_direct_gap_eV": 1.3, "magnetic_order": "none"}, "measured": ["Measured at an unlisted temperature: a = 17.529 Å, b = 9.408 Å, c = 9.775 Å and β = 90.49° (Journal of Alloys and Compounds 365, 121, 2004; COD 1532891). The relaxed volume is 0.4% smaller. In the measured cell, the relaxed fractional coordinates put every atom within 0.10 Å of its measured place."], "notes_on_the_results": {"notes": ["Relaxed Hg₃Se₂Br₂: space group C2/m, 28 atoms in the primitive cell, 28.68 Å³ per atom, 7.61 g/cm³", "Neighbours: Hg1, Hg2 and Hg4 have 2 Se at 2.52 to 2.55 Å (168 to 180° apart) and 4 Br at 3.01 to 3.59 Å. Hg3 and Hg5 have 2 Se at 2.54 to 2.56 Å (161 to 165° apart), 4 Br at 2.87 to 3.70 Å and 4 Hg at 3.66 to 3.69 Å. Se1 and Se2 have 3 Hg at 2.52 to 2.56 Å. Br1 has 3 Hg (2 at 2.87 and 1 at 2.93 Å). Br2 has 7 Hg at 3.15 to 3.50 Å. Br3 has 5 Hg at 3.01 to 3.27 Å. Br4 has 9 Hg at 3.21 to 3.70 Å.", "Formation energy: −0.327 eV per atom, from β-Hg (space group I4/mmm; vdW-DF-cx puts this form 13 meV per atom lower than α-Hg), trigonal Se (space group P3_121) and solid Br₂ (space group Cmce).", "Magnetism: no moments survive from a start with parallel spins.", "Band gap (vdW-DF-cx): 1.23 eV, indirect, from the zone-boundary point k = (1, 0, 0) to Γ. The least direct gap is 1.30 eV, at Γ. Here k is in the reciprocal axes of the conventional cell."]}, "run_times": {"this_calculation": ["VASP, vdW-DF-cx single point (28 atoms, 6 k-points, spin-polarised, light settings): 4.3 min on 32 vCPUs (AMD EPYC).", "The learned potential PET-OMat, finite-difference Hessian to precondition DFT's relaxation, 2 runs (28 atoms): 9 to 12 s each on 4 vCPUs (AMD EPYC).", "VASP, vdW-DF-cx relaxation, 2 runs (28 atoms): 17 min (6 k-points, 8 steps) and 32 min (36 k-points, 4 steps) on 32 vCPUs.", "VASP, vdW-DF-cx single point with band energies (28 atoms, 18 k-points, bands at 60 k-points): 11 min on 32 vCPUs (AMD EPYC).", "Together these used 35 vCPU-hours."]}}